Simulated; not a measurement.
{"formula": "K2LaPuS4", "space_group": "P2/m", "property": "magnetic ordering temperature, exchange couplings and magnons", "method": {"name": "r²SCAN+rVV10 fit to collinear orders' energies, with a classical Monte Carlo", "program": "The DFT code and UppASD 6.0.2", "known_error": "Our tests had too few crystals with such spins to give its error."}, "notes": ["These values belong to the calculated collinear order, which may well not be the real one, and another order would have others.", "The couplings are from the energies of collinear orders, with the relaxed crystal held. 16 runs were made, in cells of up to 32 atoms. The k-meshes have 24 to 48 points.", "The Curie–Weiss temperature is much rougher than an ordering temperature, and can have the wrong sign where couplings compete.", "With the same couplings, quantum spins S would have mean-field and Curie–Weiss temperatures (S + 1)/S times as large as these classical ones.", "The remaining notes are on the crystal's structure and ground state.", "A partly filled 5f shell has several states in r²SCAN, and a calculation can end in one that is up to 0.1 eV per atom above the lowest, with another gap and another ranking of the magnetic orders.", "r²SCAN puts the filled 5f levels of plutonium too high and the empty ones too low, so the real gap may be much wider than r²SCAN's.", "With spin–orbit coupling a gap in r²SCAN+rVV10 is usually too narrow, so it needn't be nearer the real one than the gap without.", "r²SCAN+rVV10 can choose the wrong magnetic order, or give one to a crystal that really has none."], "caution": "Some of these results are doubtful; see the notes after them.", "structure": {"cell": {"a": 7.266, "b": 4.221, "c": 7.64, "beta": 108.6}, "sites": [["K", "1a", 0, 0, 0], ["K", "1e", 0.5, 0.5, 0], ["La", "1f", 0, 0.5, 0.5], ["Pu", "1g", 0.5, 0, 0.5], ["S", "2m", 0.2437, 0, 0.711], ["S", "2n", 0.2713, 0.5, 0.2927]], "relaxed_in": "r²SCAN+rVV10", "starting_structure": "a calculated one from the Alexandria database"}, "values": {"curie_temperature_K": null}, "ground_state": {"method": "r²SCAN+rVV10", "program": "dft", "energy_above_hull_meV_per_atom": 3, "magnetic_order": "ferromagnetic", "kind_of_order_is_decided_in_this_method": false}, "notes_on_the_results": {"notes": ["The fit is too poor for any of the figures below to be given as a value. Such a misfit comes from couplings of more than two spins, from orbitals that are filled differently in different orders, or from longer couplings than could be fitted.", "They are fitted to E = −Σ J e·e over pairs of unit vectors, so a positive J favours parallel spins. There are 5 couplings, out to 8.4 Å, which take in those of longer bonds. Of the couplings, 3 are too small to tell from none, and taken as none. The fit misses the energies by 0.14 meV per spin, where those energies span 0.72 meV per spin. The spins are Pu 5.0 μB, by the orders' net moments. Spin–orbit coupling is left out, and the functional describes the f moments of Pu badly, so what follows may be far from the truth.", "The chief couplings in meV, each with the first atom's number of such neighbours: Pu–Pu +0.08 (4 at 8.40 Å), −0.19 (2 at 8.44 Å).", "All of one atom's couplings add up to: Pu −0.07 meV.", "Cooled in UppASD, the model ends in a spiral or canted state, 0.24 meV per spin below this order. In that state the Pu–Pu pairs at 8.40 Å that are parallel in this order have a mean cosine of +0.22, and the Pu–Pu pairs at 8.44 Å that are parallel in this order have a mean cosine of −0.90. The gain is under twice what the fit misses its own energies by, so it doesn't show which state is really lower.", "In a classical Monte Carlo (UppASD) the cooled state orders at 0.33 K, against 1.6 K in mean field. That state isn't the collinear order that was calculated. In one direction its order has next to no stiffness, since its layers or chains are hardly coupled or since couplings cancel, and a lone layer or chain of such spins never quite orders. So the Monte Carlo's figure is only an estimate: the temperature at which the order spreads across the finite sample that was simulated, or across one of its layers. Whether and where the real crystal orders would depend on its anisotropy and on quantum fluctuations, which are left out. The Curie–Weiss temperature is −0.29 K for these classical spins.", "The remaining notes are on the crystal's structure and ground state.", "The ground state's moments on plutonium are the spins alone, without the orbital moments that spin–orbit coupling brings. The real moments on plutonium, and their order, may be quite different, or they may vanish.", "The magnetic order is undecided, since the lowest states are too close to rank with confidence.", "The gap depends on the order: in r²SCAN+rVV10 and on the same k-points, another state, with opposed spins and no net moment, has a gap that is 0.25 eV wider."]}, "run_times": {"this_property": ["r²SCAN+rVV10 single point, 16 runs (spin-polarised): from 25 s (16 atoms, 48 k-points) to 2.9 min (32 atoms, 24 k-points) on 16 vCPUs, summing to 20 min.", "UppASD, classical Heisenberg Monte Carlo temperature scan with the model's ground state (1 spin and 3 couplings per cell, supercells of some thousands of spins): 23 s on 16 vCPUs (Intel Xeon).", "Together these used 5.4 vCPU-hours."]}}